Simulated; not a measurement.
{"formula": "YbAl2Cl8", "space_group": "I4_1/acd", "property": "refractive index and optical absorption", "method": {"name": "r²SCAN+rVV10 by independent particles, moved to HSE06's gap, without excitons, local fields, phonons or spin–orbit coupling", "program": "dft", "known_error": "We have no test on compounds of ytterbium, and in our tests on 54 other crystals with direct gaps over 1.2 eV, it missed the refractive index measured below the gap by 3% on average."}, "notes": ["The onsets share the error of HSE06's gap. In our tests on two compounds of divalent ytterbium, HSE06's gap without spin–orbit coupling was 0.3 and 0.85 eV narrower than the measured one.", "HSE06 puts ytterbium's filled 4f levels too high, so a gap that starts from them is too narrow, and far too narrow with the coupling.", "The remaining notes are on the crystal's structure and ground state.", "A real form can lie above another if it is made at high pressure or temperature. DFT can also misrank two forms, as r²SCAN puts rutile above anatase, and hcp Co above bcc.", "r²SCAN binds trivalent Yb too weakly, by about 0.6 eV for each Yb atom beyond its usual error, and divalent YbCl₂ by 0.4, in our tests against measurement.", "r²SCAN puts ytterbium's filled 4f states too high, so the real gap may be much wider than r²SCAN's.", "With spin–orbit coupling a gap in r²SCAN+rVV10 is usually too narrow, so it needn't be nearer the real one than the gap without."], "caution": "Some of these results are doubtful; see the notes after them.", "values": {"refractive_index_at_long_wavelengths": 1.61, "electronic_permittivity": 2.59, "refractive_index_at_589_nm": 1.63, "refractive_index_at_589_nm_by_polarisation": {"across c": 1.63, "along c": 1.62}, "birefringence_at_long_wavelengths": 0.006, "birefringence_at_589_nm": 0.007, "abbe_number": 50, "onset_of_direct_absorption_at_1_per_μm_eV": 4.62, "onset_above_band_gap_eV": 0.76, "onset_of_direct_absorption_at_10_per_μm_eV": 4.92, "direct_absorption_at_589_nm_per_μm": 0, "efficiency_of_an_ideal_solar_cell_0.5_μm_thick_by_direct_absorption_percent": 0.0}, "structure": {"origin_choice": 2, "cell": {"a": 11.254, "c": 19.434}, "sites": [["Yb", "8a", 0, 0.25, 0.375], ["Al", "16e", 0.0243, 0, 0.25], ["Cl", "32g", 0.0873, 0.0281, 0.8385], ["Cl", "32g", 0.0906, 0.1231, 0.0055]], "relaxed_in": "r²SCAN+rVV10", "starting_structure": "a calculated one from the Materials Project"}, "ground_state": {"method": "r²SCAN+rVV10", "program": "dft", "energy_above_hull_meV_per_atom": 28, "magnetic_order": "none"}, "notes_on_the_results": {"notes": ["The shift to HSE06's gap, of 2.34 eV, is probably set by d or f levels. It would then be false for the other transitions, and this spectrum far from the real one.", "Every transition is moved up by 2.34 eV, which makes the least direct gap 3.86 eV, as in HSE06. That is also its band gap.", "The transition across r²SCAN+rVV10's least direct gap, at Γ, is forbidden or nearly so: its Kane energy 2|p|²/m is under 0.01 eV. No transition at that point up to 3.0 eV higher has a mean Kane energy of 1 eV.", "Direct absorption that is under 1 per μm, but can still matter in a thick piece, begins at the least direct gap of 3.86 eV.", "The polarisations' onsets lie close together: their spread, from where one reaches 1 per μm to where all do, is 0.01 eV.", "Up to 11 eV, the mean ε₂, smoothed by 0.1 eV, has a peak of 0.52 at 4.9 eV.", "The shift exceeds the gap that it corrects, so the strength of the absorption near the edge is uncertain. r²SCAN+rVV10 misplaces the f levels of Yb, so the transitions from or to them are unreliable.", "Spin–orbit coupling, which is left out, narrows the least direct gap by 0.65 eV, and may move the onsets by as much.", "The remaining notes are on the crystal's structure and ground state.", "Another structure of this formula, one built by analogy with a form of EuAl₂Cl₈, in space group P2/c, lies 9 meV per atom below the crystal.", "The ground state's band edges weren't searched for again with spin–orbit coupling, so its gap with that may be too wide."]}, "run_times": {"this_property": ["HSE06 single point with band energies (44 atoms, 9 k-points, bands at 4 k-points): 6.4 min on 32 vCPUs (AMD EPYC).", "r²SCAN+rVV10 single point with independent-particle optics (44 atoms, 16 k-points, 409 bands, k·p interpolation between the k-points): 38 s on 16 vCPUs (AMD EPYC).", "r²SCAN+rVV10 single point with independent-particle optics (44 atoms, 16 k-points, 1 k-point for the optics, 99 empty bands): 49 s on 16 vCPUs (AMD EPYC).", "Together these used 3.8 vCPU-hours."]}}